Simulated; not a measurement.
{"step": "Rh(acac)(CO)2* → Rh(CO)2* + acac*", "abbreviations": {"acac": "acetylacetonate, C5H7O2"}, "face": "Rh(100)", "about": "Part of a network of reactions for the thermal atomic layer deposition of Rh on itself. The slab was cut from the crystal at rev-vdW-DF2's lattice (a = 3.811 Å), and is 7.6 Å thick, with its lowest 60% of atoms held. In rev-vdW-DF2 its surface energy is 14% above that of the lowest face that was tried, (111). In rev-vdW-DF2's tests of this slab with Cl, CO and an adatom, a finer k-mesh than the energies' moved an energy of adsorption by up to 0.01 eV (0.6%), a wider cell (where the site was the same) by 0.007 eV (0.4%), and more held layers by 0.02 eV (1.1%), where the percentages are of those energies' mean size.", "method": "Plane-wave PAW DFT in our DFT code. rev-vdW-DF2 made the structures and vibrations, from starts that learned potentials proposed, and r²SCAN+rVV10, optB88-vdW and RPBE are single points on those structures. optB88-vdW is close kin to rev-vdW-DF2, so their agreement shows little, and RPBE has no dispersion, so it binds large fragments too weakly. A star marks what is adsorbed. Each fragment is alone in its cell on a clean face, where a film that grows is crowded and rough. Energies are electronic, with no zero-point energy unless they say so. The slab is Rh125, with its lowest 75 atoms held, in a cell of 1.82 nm² by 25 Å, with a dipole correction. Its k-mesh is 2×2 shifted for structures and 3×3 shifted for energies, which are extrapolated from a Gaussian smearing of 0.2 eV. Each energy had a search for lower electronic states. rev-vdW-DF2's also tested for a magnet, and the other methods have spin only where it found one. Wavenumbers are with the slab held still, so by the reduced mass the stretch of a bond to one of its atoms is too low, by up to about half where that atom is much the lighter. Reactants and products are each at their lowest found, and apart, from runs that aren't among those timed here. For a metal complex that any cycle doses, a whole silane, H2, O2, O3 and N2O, that is only among the forms in which it lands from the gas. Free molecules and solids were relaxed in rev-vdW-DF2 too, in cells and meshes of their own, and each method has one cutoff for them and the slab. Atoms count as bonded within 1.22 times the sum of their covalent radii plus 0.1 Å, and hollows of different stacking aren't told apart.", "search": "The learned potential PET-MAD began 64 scans, and refined the lowest, which it also tried at 24 other places. Another learned potential climbed from 32 copies of the lowest tops. DFT tried 3 of the lowest paths, and a lower one may exist. Moves between sites and conformers are taken to be faster than the step. One calculator jumped between all these structures, which is the likely cause of any warning on its trajectory's energy.", "known_errors": ["Against 15 barriers of small molecules on Ru, Rh, Ir and NiAl, derived from measurements (three are those of functionals that match molecular beams, one of them RPBE), the mean absolute error was 0.41 eV (46% of the mean size) in rev-vdW-DF2, 0.50 (55%) in r²SCAN+rVV10, 0.35 (39%) in optB88-vdW and 0.16 (18%) in RPBE. On average rev-vdW-DF2 put the 7 from the gas 0.56 eV (77%) too low, the 5 splittings on the surface 0.29 eV (31%) too low and the 3 recombinations 0.28 eV (22%) too high. In rev-vdW-DF2, 29 differences between them of over 0.2 eV (0.87 on average) were 58% off, and 86% had the right sign. So rev-vdW-DF2 missed our pass mark (0.2 eV and 25%, with differences under 50% off and 85% right in sign). RPBE met it. Trends between faces are barely tested. No measured case had a halogen, a precursor or a large ligand, or was on Mo or a silicide.", "In all 26 whole reactions that were checked against tabulated enthalpies (of metal halides, carbonyls and RuO₄), all four methods put the way from the gaseous precursor to the film too far uphill, by a mean 1.6 to 1.9 eV a molecule (47% to 57% of the mean size). Their spread doesn't show this error, and how it's shared among the steps is unknown.", "A random 162 steps were searched again on PET-MAD alone, about three times as hard and from another seed. In rev-vdW-DF2 its top was over 0.1 eV lower (about 14% of a typical barrier) in 24, and that much higher in 11. Only 10 of the lower ones were converged saddles that lead to the products, and those were at most 0.5 eV lower.", "As a test of the program alone, VASP made r²SCAN+rVV10 single points on the same structures for 1099 steps of smaller fragments without spin. Its barriers differed from our DFT code's by a mean 0.004 eV (0.6% of their mean size), and by at most 0.03."], "outcome": "The top is a saddle that was converged on DFT's forces, with a negative curvature along its mode. DFT relaxations from its two sides gave the structures before and after it. Those could stop at 0.05 eV/Å, so either may be a shelf and no true minimum.", "top_above_the_reactants_eV": {"rev-vdW-DF2": 1.06, "r²SCAN+rVV10": 1.09, "optB88-vdW": 0.96, "RPBE": 0.77, "range": "0.32 eV, 33% of their mean size (0.13 eV without RPBE)"}, "top_above_the_free_molecule_eV": {"rev-vdW-DF2": -3.03, "r²SCAN+rVV10": -3.78, "optB88-vdW": -3.04, "RPBE": -0.55, "range": "3.23 eV, 124% of their mean size (0.75 eV without RPBE)", "signs": "agree"}, "reaction_energy_eV": {"rev-vdW-DF2": 0.15, "r²SCAN+rVV10": 0.22, "optB88-vdW": 0.14, "RPBE": -0.12, "range": "0.34 eV, 216% of their mean size (0.08 eV without RPBE)", "signs": "differ, but only by RPBE's"}, "rates": {"about": "By transition-state theory, at kT/h over the highest in free energy of the top and the two sides, with no tunnelling, diffusion or count of equivalent paths. Where two fragments meet, a constant is per site, and is to be multiplied by both coverages. The adsorbate's atoms vibrate harmonically on a rigid slab, with imaginary modes and those under 50 cm⁻¹ raised to that, which understates the entropy of what is loosely bound.", "°C": [200, 300, 400], "forward": {"rev-vdW-DF2_zero_point_change_to_the_top_eV": -0.03, "rev-vdW-DF2_prefactor_over_the_top_at_300_°C_per_s": "5.2e+13", "log10_rate_constant_per_s": {"rev-vdW-DF2": [2.7, 4.7, 6.0], "r²SCAN+rVV10": [2.3, 4.4, 5.8], "optB88-vdW": [3.7, 5.5, 6.8], "RPBE": [5.7, 7.2, 8.2], "range": [3.4, 2.8, 2.4], "range_without_RPBE": [1.4, 1.1, 1.0]}}, "backward": {"rev-vdW-DF2_zero_point_change_to_the_top_eV": -0.01, "rev-vdW-DF2_prefactor_over_the_top_at_300_°C_per_s": "1.0e+13", "log10_rate_constant_per_s": {"rev-vdW-DF2": [3.4, 5.1, 6.3], "r²SCAN+rVV10": [3.8, 5.4, 6.6], "optB88-vdW": [4.3, 5.9, 7.0], "RPBE": [3.6, 5.3, 6.4], "range": [0.9, 0.8, 0.7], "range_without_RPBE": [0.9, 0.8, 0.7]}}, "from_the_gas": {"about": "Of an ideal gas that is trapped at every collision, and then either leaves or takes this step, on 15 sites a nm².", "collisions_per_site_and_s_at_10_Pa": [5000.0, 4600.0, 4200.0], "log10_chance_per_collision": {"rev-vdW-DF2": [0.0, 0.0, 0.0], "r²SCAN+rVV10": [0.0, 0.0, 0.0], "optB88-vdW": [0.0, 0.0, 0.0], "RPBE": [-0.3, -1.1, -1.7], "range": [0.3, 1.1, 1.7], "range_without_RPBE": [0.0, 0.0, 0.0]}}}, "in_rev-vdW-DF2": {"apart": {"Rh(acac)(CO)2*": "Rh to 4 Rh; C to 1 Rh (×4); O to 1 Rh (×2); C to 2 Rh", "Rh(CO)2*": "Rh to 4 Rh; C to 1 Rh (×2)", "acac*": "C to 1 Rh (×2); O to 1 Rh (×2); C to 2 Rh"}, "along_the_path": {"before": {"eV_against_the_top_on_the_structures_mesh": -0.06, "parting_Rh1–O7_Å": 2.28, "bonded": "Rh to 3 Rh; C to 1 Rh (×5); O to 1 Rh (×2)"}, "top": {"eV_against_the_top_on_the_structures_mesh": 0.0, "parting_Rh1–O7_Å": 2.65, "bonded": "Rh to 3 Rh; C to 1 Rh (×5); O to 1 Rh (×2)"}, "after": {"eV_against_the_top_on_the_structures_mesh": -0.64, "parting_Rh1–O7_Å": 3.19, "bonded": "Rh to 4 Rh; C to 1 Rh (×5); O to 2 Rh; O to 1 Rh"}}, "at_the_top": {"bonds_to_the_slab_Å": {"Rh1–Rh(s)": [2.44, 2.81, 2.81], "C6–Rh(s)": [2.28], "O7–Rh(s)": [2.12], "C8–Rh(s)": [2.16], "C10–Rh(s)": [2.29], "O15–Rh(s)": [2.12], "C16–Rh(s)": [1.96], "C18–Rh(s)": [1.96]}, "own_bonds_Å": {"C2–C6": 1.51, "C6–O7": 1.31, "C6–C8": 1.47, "C8–C10": 1.47, "C10–C11": 1.51, "C10–O15": 1.31, "Rh1–C16": 2.01, "C16–O17": 1.18, "Rh1–C18": 2.01, "C18–O19": 1.18}, "bader_charge_e": -0.81, "bader_charges_e": {"Rh1": 0.42, "C2": 0.01, "C6": 0.64, "O7": -1.04, "C8": -0.11, "C10": 0.64, "C11": 0.01, "O15": -1.04, "C16": 0.8, "O17": -1.08, "C18": 0.8, "O19": -1.08}, "work_function_eV": {"clean": 5.37, "with_it": 5.07}, "d_band_centre_of_the_bonded_atoms_when_clean_eV": -1.69, "largest_move_of_a_slab_atom_Å": 0.16, "wavenumbers_cm-1": "29i 32 39 52 64 70 83 147 149 157 194 198 199 201 211 251 279 317 341 350 352 380 394 398 400 456 459 476 574 613 793 850 883 949 973 983 990 1123 1167 1278 1330 1338 1340 1384 1409 1414 1415 1416 1774 1790 2914 2915 2983 2983 3006 3025 3026", "structure_Å": "Rh1 0.00 0.00 2.03; C2 1.29 -4.68 3.02; H3 0.28 -5.05 2.80; H4 1.35 -4.45 4.10; H5 2.04 -5.46 2.79; C6 1.57 -3.40 2.25; O7 0.55 -2.59 2.06; C8 2.97 -2.98 2.15; H9 3.66 -3.67 2.66; C10 3.41 -1.58 2.26; C11 4.68 -1.31 3.02; H12 4.46 -1.37 4.10; H13 5.06 -0.30 2.80; H14 5.46 -2.06 2.79; O15 2.60 -0.56 2.06; C16 0.30 1.98 2.07; O17 0.23 2.68 3.02; C18 -1.98 -0.31 2.07; O19 -2.68 -0.25 3.03; Rh(s) -1.97 -0.74 0.15; Rh(s) 0.79 -0.78 -0.15; Rh(s) 0.74 1.97 0.15; Rh(s) 0.73 -3.47 0.13; Rh(s) 3.45 -3.45 0.10; Rh(s) 3.48 -0.72 0.13"}}, "notes": ["Whatever has over nine atoms other than H is in a wider cell than the rest. Each energy is taken against its own cell's clean slab."], "run_times": ["a search for a fragment's poses with the learned potential PET-MAD (144 atoms): 5,538 s on 16 vCPUs (Intel Xeon).", "a search for a step's saddles with the learned potential PET-MAD (144 atoms): 4,403 s on 16 vCPUs (Intel Xeon).", "rev-vdW-DF2 search for a saddle and its ends in our DFT code, with the learned potential PET-MAD choosing the steps, 2 runs (144 atoms): 1,322 to 2,804 s each on 16 vCPUs (AMD EPYC, Intel Xeon).", "rev-vdW-DF2 relaxation of a slab in our DFT code (125 atoms): 209 s on 16 vCPUs (Intel Xeon).", "a run of our DFT code that needed more memory, 2 runs (125 to 144 atoms): 285 to 912 s each on 16 vCPUs (AMD EPYC, Intel Xeon).", "rev-vdW-DF2 single point on a slab in our DFT code, with a search for lower electronic states, 2 runs (125 to 144 atoms): 493 to 1,073 s each on 32 vCPUs (AMD EPYC, Intel Xeon).", "r²SCAN+rVV10 single point on a slab in our DFT code, with a search for lower electronic states, 2 runs (125 to 144 atoms): 561 to 615 s each on 16 vCPUs (AMD EPYC, Intel Xeon).", "optB88-vdW single point on a slab in our DFT code, with a search for lower electronic states, 2 runs (125 to 144 atoms): 151 to 377 s each on 16 vCPUs (AMD EPYC).", "RPBE single point on a slab in our DFT code, with a search for lower electronic states, 2 runs (125 to 144 atoms): 183 to 285 s each on 16 vCPUs (Intel Xeon).", "rev-vdW-DF2 single point on a slab in our DFT code, with a search for lower electronic states (125 atoms): 210 s on 16 vCPUs (Intel Xeon).", "searches for saddles and their ends with a learned potential, and not DFT (144 atoms): 43 s on one shared H100.", "rev-vdW-DF2 force constants of an adsorbate by finite differences in our DFT code, 4 runs (144 atoms): 1,280 to 2,617 s each on 16 vCPUs (AMD EPYC, Intel Xeon)."]}